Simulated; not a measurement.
{"material": "ScSe on GaN(10-10)", "family": "contacts to nitride semiconductors", "design": {"semiconductor": "GaN", "face": "(10-10)", "contact": "ScSe"}, "name": "ScSe on GaN(10-10)", "semiconductor": "GaN", "semiconductor_face": "(10-10)", "contact": "ScSe", "contact_structure": "relaxed from COD 1537916", "contact_space_group": "Fm-3m", "spin": "none, so any magnetic order is left out", "terminating_element": null, "segregated_element": null, "method": "Periodic cells of alternating semiconductor and contact, each with two interfaces and its own orientation of the contact, which takes the strain. The learned potential PET-MAD chose each cell's endings and arrangement. Our DFT code then relaxed all but the semiconductor's middle in r²SCAN (PAW, 480 eV). A barrier joins r²SCAN's Fermi level to the bulk's HSE06 band edges through the electrostatic potential in that middle, with spin–orbit coupling in the valence edge. It and the interface energy are means of the cell's two interfaces. The interface energy is against the bulk semiconductor and the strained contact, whose strain energy is the learned potential's, at the chemical potentials given, which are in the middle of any range that is left free, and against the pure element for any added atoms. That with no reservoir has each cell at the potentials that favour it least, of those that the two crystals allow. A relaxation has settled once its forces are under 0.12 eV/Å and the next step promises under 0.03 eV, or once they are under 0.35 eV/Å and two steps have gained under 0.03 eV.", "check_against_measurements": {"summary": "This method failed its comparison with measurements on such contacts. Against published electron barriers of 13 contacts on GaN and AlN, it was 1.16 eV off (root mean square), though studies of n-type and p-type layers differ by more than that among themselves. Within one study, the difference between two contacts was 1.00 eV off, which is worse than the 0.42 eV of predicting none. AlGaN₂, BN, most compounds and interface energies are unchecked. That comparison came before the search was made to favour stoichiometric faces, and a rerun of most of its cases was still worse than predicting none. The calculated gaps of GaN and AlN are 3.15 and 5.61 eV, against a measured 3.43 (Liu et al., MRS Proceedings) and 6.02 (Physical Review B 82, 075208, 2010). So these values are this method's, and aren't known to be a real contact's.", "properties": {}}, "notes": ["every interface is clean and at 0 K; the search lets the outer 3 to 4 Å of each crystal mix, which for a reactive metal can take up most or all of the contact, as that may be only 11 Å thick", "the search is short and can miss the lowest arrangement, and the barriers have no image lowering or band bending", "the k-mesh is shifted to leave out the zone's centre, so states at a band's very edge aren't sampled; a negative barrier means that the Fermi level lies in the band, and its size is rough", "VASP supplied the band edges' small steps from the k-mesh to the true extrema, and the spin–orbit shift", "in choosing the cells, any more or less N than a stoichiometric face has was priced at whichever end of the semiconductor's range of chemical potentials favours it least"], "caution": "Some of these results are doubtful; see the notes after them.", "electron_barrier_eV": 0.78, "hole_barrier_eV": 2.38, "hse06_band_gap_eV": 3.15, "interface_energy_J_per_m2": -0.26, "interface_energy_with_no_reservoir_J_per_m2": 0.87, "values_are": "means over the cells", "cells_without_a_result": 0, "barrier_standard_error_eV": 0.43, "barrier_standard_error_is": "from the difference between a cell's two interfaces", "chemical_potentials_against_the_elements_eV": {"Ga": -0.65, "N": -0.65, "Sc": -1.82, "Se": -1.82}, "cells": [{"contact_face": "(311)", "contact_strains_percent": [-4.6, -6.3], "area_angstrom2": 66.2, "formula": "Ga59N65Sc24Se21", "electron_barrier_eV": 0.78, "hole_barrier_eV": 2.38, "interface_energy_J_per_m2": -0.26, "rough_electron_barriers_at_the_semiconductors_upper_and_lower_faces_from_the_field_in_its_middle_eV": [0.35, 1.21], "k_mesh": [4, 4, 1], "largest_force_eV_per_angstrom": 0.074, "relaxation_settled": true, "thickest_mixed_layer_angstrom": 1.4, "contact_atoms": 45, "contact_atoms_over_3.6_angstrom_from_the_semiconductors": 26, "structure_from_the_learned_potential": {"lattice_angstrom": [[-6.377, 0.0, 0.0], [-3.188, -10.388, 0.0], [-2.541, 0.902, 36.199]], "species": ["Se", "Se", "Se", "Sc", "Se", "Sc", "Se", "Se", "Sc", "N", "Sc", "Sc", "Ga", "Sc", "N", "N", "N", "N", "Ga", "Ga", "N", "Ga", "N", "N", "Ga", "N", "Ga", "Ga", "N", "Ga", "N", "Ga", "Ga", "N", "N", "N", "N", "N", "Ga", "Ga", "Ga", "N", "Ga", "Ga", "N", "Ga", "N", "Ga", "N", "Ga", "N", "Ga", "N", "Ga", "N", "Ga", "N", "Ga", "N", "Ga", "N", "Ga", "N", "Ga", "N", "Ga", "N", "Ga", "N", "Ga", "N", "Ga", "N", "Ga", "N", "Ga", "N", "Ga", "N", "Ga", "N", "Ga", "N", "Ga", "N", "Ga", "N", "Ga", "N", "Ga", "N", "Ga", "N", "Ga", "N", "Ga", "N", "Ga", "N", "Ga", "N", "Ga", "N", "Ga", "N", "Ga", "N", "Ga", "Ga", "Ga", "N", "N", "Ga", "N", "N", "N", "Ga", "Ga", "N", "N", "Ga", "N", "Ga", "Ga", "N", "N", "Ga", "Ga", "N", "N", "Sc", "Ga", "N", "N", "Sc", "N", "Ga", "N", "Sc", "Sc", "Sc", "Se", "Se", "Se", "Sc", "Se", "Se", "Se", "Sc", "Sc", "Sc", "Se", "Se", "Se", "Sc", "Sc", "Sc", "Se", "Se", "Se", "Sc", "Sc", "Sc", "Se", "Se", "Se", "Sc", "Sc", "Sc"], "cartesian_positions_angstrom": [[-0.252, -0.548, -14.798], [-5.672, -3.83, -14.766], [-4.646, -7.346, -14.443], [-3.938, -5.002, -13.234], [-8.101, -6.384, -13.184], [-8.973, -9.081, -13.116], [-2.425, -2.984, -12.929], [-6.431, -9.83, -12.715], [-6.361, -1.918, -11.76], [-9.452, -10.279, -11.684], [-6.225, -7.382, -11.645], [-1.593, -5.06, -10.411], [-4.809, -5.182, -10.362], [-4.75, -10.222, -10.268], [-7.817, -7.171, -10.202], [-4.862, -1.979, -10.203], [-4.818, -7.353, -10.172], [-1.447, -1.977, -10.187], [-4.959, -0.029, -10.054], [-3.187, -2.559, -9.367], [-3.247, -4.554, -9.313], [-3.123, -7.753, -9.259], [-6.34, -4.579, -9.222], [-6.521, -9.78, -9.208], [-6.338, -2.635, -9.079], [-3.212, -9.673, -9.028], [-6.408, -7.85, -9.032], [-3.198, -5.171, -7.423], [-3.186, -1.987, -7.445], [-6.366, -5.198, -7.373], [-3.174, -7.126, -7.401], [-3.221, -0.033, -7.357], [-0.011, 0.014, -7.272], [-6.369, -7.149, -7.291], [-6.366, -1.951, -7.304], [-1.6, -4.554, -6.476], [-4.774, -4.56, -6.453], [-4.822, -9.751, -6.423], [-1.612, -2.601, -6.449], [-4.752, -7.791, -6.431], [-4.754, -2.608, -6.438], [-7.968, -9.749, -6.395], [-7.989, -7.789, -6.415], [-1.597, -5.184, -4.612], [-7.975, -7.141, -4.594], [-4.779, -5.192, -4.602], [-4.776, -7.149, -4.601], [-7.967, -10.394, -4.575], [-4.775, -1.961, -4.605], [-4.791, -10.39, -4.586], [-1.6, -1.96, -4.611], [-3.188, -7.789, -3.682], [-3.188, -9.746, -3.682], [-6.377, -7.789, -3.682], [-6.377, -9.746, -3.682], [-6.377, -2.595, -3.682], [-6.377, -4.552, -3.682], [-3.188, -2.595, -3.682], [-3.188, -4.552, -3.682], [-6.377, -5.192, -1.841], [-6.377, -7.148, -1.841], [-3.188, -5.192, -1.841], [-3.188, -7.148, -1.841], [-6.377, -10.386, -1.841], [-3.188, -1.955, -1.841], [-3.188, -10.386, -1.841], [-6.377, -1.955, -1.841], [-7.971, -7.789, -0.92], [-7.971, -9.746, -0.92], [-4.783, -7.789, -0.92], [-4.783, -9.746, -0.92], [-4.783, -2.595, -0.92], [-4.783, -4.552, -0.92], [-1.594, -2.595, -0.92], [-1.594, -4.552, -0.92], [-4.783, -5.192, 0.92], [-4.783, -7.148, 0.92], [-1.594, -5.192, 0.92], [-7.971, -7.148, 0.92], [-4.783, -10.386, 0.92], [-1.594, -1.955, 0.92], [-7.971, -10.386, 0.92], [-4.783, -1.955, 0.92], [-6.377, -7.789, 1.841], [-6.377, -9.746, 1.841], [-3.188, -7.789, 1.841], [-3.188, -9.746, 1.841], [-3.188, -2.595, 1.841], [-3.188, -4.552, 1.841], [-6.377, -2.595, 1.841], [-6.377, -4.552, 1.841], [-3.188, -5.192, 3.682], [-3.188, -7.148, 3.682], [-6.377, -5.192, 3.682], [-6.377, -7.148, 3.682], [-3.188, -10.386, 3.682], [-6.377, -1.955, 3.682], [-6.377, -10.386, 3.682], [-3.188, -1.955, 3.682], [-4.787, -7.791, 4.571], [-4.786, -9.746, 4.617], [-7.968, -7.793, 4.57], [-7.964, -9.746, 4.611], [-1.594, -2.59, 4.604], [-1.598, -4.548, 4.6], [-4.781, -2.596, 4.591], [-4.783, -4.553, 4.607], [-7.966, -5.181, 6.418], [-4.746, -0.01, 6.428], [-4.806, -5.176, 6.435], [-4.8, -7.143, 6.423], [-7.973, -7.151, 6.417], [-1.606, -0.01, 6.437], [-4.777, -1.957, 6.446], [-1.589, -1.956, 6.479], [-3.19, -4.528, 7.347], [-3.204, -7.802, 7.256], [-6.382, -7.781, 7.318], [-6.395, -4.563, 7.369], [-6.364, -9.739, 7.436], [-3.198, -2.564, 7.4], [-3.17, -9.764, 7.331], [-6.353, -2.628, 7.364], [-3.203, -5.14, 9.138], [-3.201, -7.114, 9.094], [-3.255, -1.912, 9.247], [-3.154, 0.005, 9.306], [-6.337, -0.138, 9.067], [-6.465, -7.154, 9.228], [-6.303, -2.088, 9.277], [-6.517, -5.039, 9.421], [-8.047, -7.922, 9.764], [-4.607, -9.881, 10.227], [-4.697, -4.689, 10.264], [-4.788, -7.78, 10.201], [-8.021, -9.757, 10.189], [-4.724, -2.567, 10.433], [-1.906, -4.459, 10.461], [-1.653, -2.38, 10.423], [-3.479, -4.778, 11.866], [-9.409, -9.981, 11.763], [-3.654, -7.521, 12.557], [-1.194, -1.483, 12.912], [-6.113, -5.045, 13.266], [-5.259, -2.499, 13.644], [-4.295, -0.048, 14.196], [-3.121, -3.709, 14.632], [-8.089, -7.249, 15.168], [-5.622, -7.41, 14.483], [-7.333, -4.817, 15.651], [-2.189, -1.273, 15.375], [-6.294, -2.434, 16.278], [-4.355, -9.297, 16.201], [-5.196, -6.008, 16.667], [-5.181, -0.067, 16.839], [-3.025, -7.247, 17.411], [-4.104, -3.706, 17.163], [-8.353, -4.964, 18.173], [-3.112, -1.447, 17.974], [-7.317, -8.464, 18.383], [-7.274, -2.679, 18.847], [-5.077, -9.693, 18.833], [-6.227, -6.233, 19.144], [-4.06, -7.512, 19.972], [-5.115, -3.953, 19.726], [-6.077, -0.498, 19.608], [-2.963, -5.207, 20.676], [-4.115, -1.81, 20.832], [-8.264, -8.744, 20.924]]}, "structure_relaxed_in_r2scan": {"lattice_angstrom": [[-6.377, 0.0, 0.0], [-3.188, -10.388, 0.0], [-2.361, 0.886, 36.082]], "species": ["Se", "Se", "Se", "Sc", "Se", "Sc", "Se", "Se", "Sc", "N", "Sc", "Sc", "Ga", "Sc", "N", "N", "N", "N", "Ga", "Ga", "N", "Ga", "N", "N", "Ga", "N", "Ga", "Ga", "N", "Ga", "N", "Ga", "Ga", "N", "N", "N", "N", "N", "Ga", "Ga", "Ga", "N", "Ga", "Ga", "N", "Ga", "N", "Ga", "N", "Ga", "N", "Ga", "N", "Ga", "N", "Ga", "N", "Ga", "N", "Ga", "N", "Ga", "N", "Ga", "N", "Ga", "N", "Ga", "N", "Ga", "N", "Ga", "N", "Ga", "N", "Ga", "N", "Ga", "N", "Ga", "N", "Ga", "N", "Ga", "N", "Ga", "N", "Ga", "N", "Ga", "N", "Ga", "N", "Ga", "N", "Ga", "N", "Ga", "N", "Ga", "N", "Ga", "N", "Ga", "N", "Ga", "N", "Ga", "Ga", "Ga", "N", "N", "Ga", "N", "N", "N", "Ga", "Ga", "N", "N", "Ga", "N", "Ga", "Ga", "N", "N", "Ga", "Ga", "N", "N", "Sc", "Ga", "N", "N", "Sc", "N", "Ga", "N", "Sc", "Sc", "Sc", "Se", "Se", "Se", "Sc", "Se", "Se", "Se", "Sc", "Sc", "Sc", "Se", "Se", "Se", "Sc", "Sc", "Sc", "Se", "Se", "Se", "Sc", "Sc", "Sc", "Se", "Se", "Se", "Sc", "Sc", "Sc"], "cartesian_positions_angstrom": [[-0.322, -0.476, -14.757], [-5.764, -3.732, -14.687], [-4.706, -7.316, -14.394], [-3.827, -4.93, -13.52], [-8.098, -6.369, -13.074], [-8.991, -9.05, -13.096], [-2.426, -2.919, -12.909], [-6.444, -9.797, -12.658], [-6.354, -1.891, -11.785], [-9.45, -10.266, -11.674], [-6.137, -7.331, -11.685], [-1.604, -5.059, -10.43], [-4.796, -5.179, -10.346], [-4.757, -10.199, -10.279], [-7.802, -7.134, -10.162], [-4.862, -1.965, -10.187], [-4.804, -7.34, -10.146], [-1.447, -1.942, -10.166], [-4.958, -0.024, -10.044], [-3.181, -2.542, -9.376], [-3.237, -4.541, -9.298], [-3.1, -7.739, -9.252], [-6.348, -4.564, -9.227], [-6.521, -9.772, -9.188], [-6.342, -2.618, -9.088], [-3.208, -9.657, -9.021], [-6.404, -7.842, -9.04], [-3.195, -5.164, -7.424], [-3.186, -1.981, -7.432], [-6.367, -5.192, -7.388], [-3.171, -7.114, -7.38], [-3.22, -0.028, -7.36], [-0.014, 0.02, -7.276], [-6.363, -7.139, -7.281], [-6.366, -1.941, -7.295], [-1.597, -4.547, -6.472], [-4.776, -4.551, -6.452], [-4.822, -9.742, -6.416], [-1.611, -2.595, -6.454], [-4.75, -7.785, -6.433], [-4.756, -2.601, -6.444], [-7.969, -9.74, -6.392], [-7.983, -7.783, -6.419], [-1.597, -5.184, -4.62], [-7.974, -7.139, -4.585], [-4.78, -5.19, -4.612], [-4.775, -7.146, -4.591], [-7.967, -10.392, -4.583], [-4.775, -1.959, -4.596], [-4.792, -10.389, -4.593], [-1.6, -1.958, -4.601], [-3.188, -7.789, -3.682], [-3.188, -9.746, -3.682], [-6.377, -7.789, -3.682], [-6.377, -9.746, -3.682], [-6.377, -2.595, -3.682], [-6.377, -4.552, -3.682], [-3.188, -2.595, -3.682], [-3.188, -4.552, -3.682], [-6.377, -5.192, -1.841], [-6.377, -7.148, -1.841], [-3.188, -5.192, -1.841], [-3.188, -7.148, -1.841], [-6.377, -10.386, -1.841], [-3.188, -1.955, -1.841], [-3.188, -10.386, -1.841], [-6.377, -1.955, -1.841], [-7.971, -7.789, -0.92], [-7.971, -9.746, -0.92], [-4.783, -7.789, -0.92], [-4.783, -9.746, -0.92], [-4.783, -2.595, -0.92], [-4.783, -4.552, -0.92], [-1.594, -2.595, -0.92], [-1.594, -4.552, -0.92], [-4.783, -5.192, 0.92], [-4.783, -7.148, 0.92], [-1.594, -5.192, 0.92], [-7.971, -7.148, 0.92], [-4.783, -10.386, 0.92], [-1.594, -1.955, 0.92], [-7.971, -10.386, 0.92], [-4.783, -1.955, 0.92], [-6.377, -7.789, 1.841], [-6.377, -9.746, 1.841], [-3.188, -7.789, 1.841], [-3.188, -9.746, 1.841], [-3.188, -2.595, 1.841], [-3.188, -4.552, 1.841], [-6.377, -2.595, 1.841], [-6.377, -4.552, 1.841], [-3.188, -5.192, 3.682], [-3.188, -7.148, 3.682], [-6.377, -5.192, 3.682], [-6.377, -7.148, 3.682], [-3.188, -10.386, 3.682], [-6.377, -1.955, 3.682], [-6.377, -10.386, 3.682], [-3.188, -1.955, 3.682], [-4.789, -7.792, 4.583], [-4.786, -9.747, 4.61], [-7.968, -7.794, 4.581], [-7.968, -9.746, 4.597], [-1.594, -2.592, 4.61], [-1.596, -4.548, 4.596], [-4.784, -2.6, 4.596], [-4.784, -4.555, 4.602], [-7.967, -5.185, 6.429], [-4.768, -0.014, 6.425], [-4.808, -5.181, 6.446], [-4.807, -7.145, 6.428], [-7.978, -7.149, 6.417], [-1.609, -0.008, 6.446], [-4.787, -1.961, 6.436], [-1.592, -1.957, 6.471], [-3.192, -4.535, 7.338], [-3.209, -7.81, 7.274], [-6.389, -7.779, 7.345], [-6.394, -4.565, 7.369], [-6.389, -9.738, 7.385], [-3.206, -2.577, 7.387], [-3.174, -9.771, 7.335], [-6.361, -2.626, 7.378], [-3.204, -5.148, 9.149], [-3.209, -7.123, 9.09], [-3.269, -1.927, 9.202], [-3.186, -0.007, 9.251], [-6.381, -0.112, 9.132], [-6.46, -7.146, 9.24], [-6.321, -2.086, 9.274], [-6.517, -5.029, 9.458], [-8.053, -7.907, 9.794], [-4.708, -9.881, 10.112], [-4.693, -4.672, 10.259], [-4.779, -7.868, 10.234], [-8.019, -9.756, 10.176], [-4.721, -2.592, 10.41], [-1.908, -4.423, 10.454], [-1.672, -2.327, 10.43], [-3.478, -4.782, 11.894], [-8.939, -9.982, 12.043], [-3.521, -7.531, 12.512], [-1.019, -1.389, 12.859], [-5.997, -5.004, 13.236], [-5.155, -2.502, 13.761], [-4.138, -0.01, 14.205], [-2.962, -3.665, 14.617], [-7.939, -7.196, 15.099], [-5.468, -7.365, 14.477], [-7.211, -4.789, 15.679], [-2.002, -1.236, 15.345], [-6.171, -2.411, 16.266], [-4.199, -9.265, 16.146], [-5.051, -5.958, 16.623], [-5.079, -0.083, 16.903], [-2.898, -7.23, 17.321], [-4.004, -3.656, 17.18], [-8.252, -4.933, 18.153], [-2.968, -1.41, 17.942], [-7.191, -8.409, 18.298], [-7.137, -2.651, 18.8], [-4.968, -9.624, 18.792], [-6.102, -6.185, 19.074], [-3.932, -7.453, 19.924], [-5.046, -3.933, 19.803], [-6.006, -0.44, 19.592], [-2.854, -5.139, 20.639], [-3.978, -1.74, 20.664], [-8.15, -8.724, 20.838]]}}], "notes_on_the_results": {"notes": ["in cell 1 one or more of the contact's atoms have at least four N neighbours, as in their nitride, which the mixed layer's thickness can miss; the barrier is that of this reacted interface", "in cell 1 the two interfaces together hold much more N than the semiconductor's formula gives, as the search could add and remove atoms; a real contact with less N to draw on could have another barrier", "a negative interface energy may mean that the two crystals gain by reacting, or may come from where a free chemical potential was put in its range. The barrier is that of the arrangements found, and another search could give a different one", "the search could add or remove atoms at the chemical potentials given, as if from a reservoir, and the interface energy includes what that gained; had the two crystals been their only source, with pure elements left over, the same cells would give 0.87 J/m², or less if those elements reacted in turn"]}, "run_times": ["structure search with the learned potential PET-MAD (169 atoms): 753 s on 16 vCPUs (AMD EPYC).", "r²SCAN relaxation in our DFT code (169 atoms): 240 s on 16 vCPUs (Intel Xeon).", "r²SCAN single point in our DFT code (169 atoms): 1,493 s on 16 vCPUs (Intel Xeon)."]}